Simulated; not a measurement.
{"property": "hyperfine couplings of a paramagnetic defect, as ESR and ENDOR would see them", "host": "α-quartz SiO₂", "formula": "SiO2", "defect": "Ge on a site of Si next to an interstitial O", "symbol": "Ge_Si–O_i", "charge": 1, "spin_S": "1/2", "method": "Every coupling is calculated by DFT, and not measured, in the plane-wave PAW program VASP 6.6.1 (a patched build), with the tensors as in Szász, Hornos, Marsman and Gali (Phys. Rev. B 88, 075202). Each is under its method's name: the screened hybrid HSE06; DD-PBE0, an unscreened hybrid with a share of 1/ε∞ = 0.417 of exact exchange (with ε∞ from r²SCAN in our DFT code); the meta-GGA r²SCAN; or the GGA PBEsol. With less exact exchange a trapped carrier tends to spread further. The cell has 144 sites, on r²SCAN's lattice from our DFT code, with the Γ point alone, a cutoff of 400 eV and the PAW files Ge_d_GW, O and Si_GW. The starting structure and the spin came from an earlier search over sites, shapes and spins, in r²SCAN and HSE06 in our DFT code. HSE06 relaxed it at that spin, aiming at forces under 0.05 eV/Å. Each method was then made self-consistent at that one structure and spin, from HSE06's orbitals. The contact term includes VASP's perturbative term for the core's polarisation at O, which VASP finds with a GGA's potential in every method. It leaves out the frozen core's polarisation at Ge and Si. The calculation is scalar-relativistic, with no spin–orbit coupling, and so has no g shift and no orbital term. It has no vibrations either. Nuclear spins, moments and abundances are from EasySpin's table, after Stone (IAEA INDC(NDS)-0658 and 0650).", "lab_check": "For nuclei other than transition-metal guests' own, the method passed its check against 73 measured couplings of 45 centres: HSE06's median error in a coupling's size was 7%, with 65 within 30%. DD-PBE0's was 7%, r²SCAN's 10% and PBEsol's 19%. HSE06's median error in 16 measured quadrupole couplings' sizes was 8%, and 58 of 71 centres had the point group of their source's model. Signs weren't checked, and many of the measured values were read from abstracts or from others' tables. Another 8 measured centres have no finished calculation.", "known_error": "In tests in HSE06 on a few centres, the largest coupling of the atom with the most spin changed by up to 7% in a cell twice as large (5 centres, in SiC, AlN, Si₃N₄ and HfO₂), by up to 3% with a higher cutoff and finer grids (9 centres), and by under 1% when relaxed further (10). In the first two of those tests, weaker couplings changed by up to 11% and 6%. All of those were at the Γ point. For five more centres in smaller cells of InGaZnO₄, In₂O₃ and ZnO, three of them at a mean-value point, the higher cutoff and finer grids changed none by over 4%. In narrower gaps the spin reaches further, and the errors are larger: for Se⁺ in Si, in PBEsol, 512 sites on a mesh changed the nearest Si's coupling by about 20%, and a weaker one by over a factor of two. Each PAW file was tested on a few small radicals or free ions, against all-electron X2C in PySCF in the same functional, with the coupling's operator by our own code. Each isotope below has VASP's error in a for the worst test with s-like spin, and for the worst with pure p or d spin, whose a comes from polarisation alone, where there was such a test. Those errors are percentages of the all-electron HSE06 value, and a positive one lies on the side away from zero. With p or d spin, much of r²SCAN's and PBEsol's difference from HSE06 in a is this error in the core's treatment, so b and the atoms' spins compare the functionals more fairly. The field gradients weren't tested in that way. Quadrupole couplings of B, Zn, Ga, Ge and In may be somewhat off. Searching 61 defects again, with three times the random moves, found a lower state at 7 of their 183 stable charges (4%).", "definitions": "Couplings are for H = S·A·I, with the state's whole spin S, and include the sign of the isotope's magnetic moment. The isotropic part a is the contact term. The axial part b is half of the dipolar principal value of largest size, so an axial tensor has a + 2b along its axis and a − b across it. At g = 2, 28.0 MHz splits a line by 1 mT. Vzz is the electric field gradient's principal value of largest size, and η is |Vxx − Vyy|/|Vzz|. In the methods other than HSE06, b and Vzz are from the principal values whose axes lie nearest to HSE06's. An atom's spin is the net spin, in electrons, of all the space that is nearer to it than to any other atom, so a vacancy's is shared among its neighbours. The parts by angular momentum are those within its PAW sphere, which misses much of a diffuse orbital and can take in some of a neighbour's. Places are in Å from the defect's middle. They and the axes are in the Cartesian frame of the primitive cell below. A small v is a vacancy.", "structure_in_HSE06": {"in_words": "One Ge lies 0.78 Å from a 4-fold site of Si, with 4 O at 1.69 to 1.93 Å. One O lies 0.78 Å from a 2-fold site of O, with 1 O at 1.31 Å and 1 Ge at 1.93 Å. Those two atoms are 1.93 Å apart.", "atoms_as_element_x_y_z_spin": ["O 0.22 0.07 -0.57 0.51", "Ge -0.10 1.11 1.03 0.00", "O -0.12 -1.18 -0.46 0.45", "O -0.65 2.41 0.11 0.00", "O 1.54 1.07 1.46 0.02", "O -1.08 0.05 1.93 0.00"]}, "spin_on_all_atoms_by_element": {"HSE06": {"Ge": 0.0, "O": 1.0, "Si": 0.0}, "DD-PBE0": {"Ge": 0.0, "O": 1.01, "Si": 0.0}, "r²SCAN": {"Ge": 0.0, "O": 1.01, "Si": 0.0}, "PBEsol": {"Ge": 0.0, "O": 1.0, "Si": 0.0}}, "isotopes": {"¹⁷O": {"I": "5/2", "γ/2π_MHz/T": -5.774, "Q_barn": -0.0256, "natural_abundance_percent": 0.038, "tests_on_radicals": {"with s-like spin": {"all_electron_a_in_HSE06_MHz": -275, "VASP's_error_percent": {"HSE06": 3, "r²SCAN": 15, "PBEsol": 6}}, "with pure p spin": {"all_electron_a_in_HSE06_MHz": -58.8, "VASP's_error_percent": {"HSE06": 5, "r²SCAN": 69, "PBEsol": 19}}, "VASP's_error_in_b_in_HSE06_percent": 2}}, "⁷³Ge": {"I": "9/2", "γ/2π_MHz/T": -1.49, "Q_barn": -0.19, "natural_abundance_percent": 7.73, "tests_on_radicals": {"with s-like spin": {"all_electron_a_in_HSE06_MHz": -209, "VASP's_error_percent": {"HSE06": -3, "r²SCAN": -4, "PBEsol": 0}}, "with pure p spin": {"all_electron_a_in_HSE06_MHz": -60.2, "VASP's_error_percent": {"HSE06": -12, "r²SCAN": -18, "PBEsol": 1}}, "VASP's_error_in_b_in_HSE06_percent": -1}}, "²⁹Si": {"I": "1/2", "γ/2π_MHz/T": -8.465, "natural_abundance_percent": 4.6832, "tests_on_radicals": {"with s-like spin": {"all_electron_a_in_HSE06_MHz": -416, "VASP's_error_percent": {"HSE06": 1, "r²SCAN": -5, "PBEsol": 2}}, "with pure p spin": {"all_electron_a_in_HSE06_MHz": -145, "VASP's_error_percent": {"HSE06": 3, "r²SCAN": -15, "PBEsol": 8}}, "VASP's_error_in_b_in_HSE06_percent": -1}}}, "about_the_shells": "No symmetry was imposed on the runs. The approximate point group has those of the crystal's operations that keep the nearby atoms within 0.07 Å (0.2 Å in a flexible network, if its bonds match), and the main spins and their couplings within 15%, in HSE06 or on a mesh if one was run. Spins and tensors are averaged over it, since the supercell and its k-point often have less symmetry than the defect. Where they split like nuclei by more than that, the group found is too low. A shell is the nuclei of one element that lie about as far from the defect's middle and whose principal values match within about 5% of the largest, by symmetry or by chance. Its values are their mean, and its place, neighbours and axis are those of one of them. Only the defect's own atoms, those with the most spin and the most strongly coupled are given, and none that lies nearly as close to the defect's image in the next cell. The values are for one frozen structure, whose spin can be gathered on fewer atoms than ESR finds. A real centre that hops or tunnels between like distortions shows their average, and one on another of the host's sites may differ.", "approximate_point_group": "C1", "shells": [{"nucleus": "¹⁷O", "count": 1, "role": "the defect's own and the one with the most spin in HSE06", "place_Å": "0.22 0.07 -0.57", "neighbours": "1 O at 1.31 Å and 1 Ge at 1.93 Å", "spin_on_each_atom": {"HSE06": 0.505, "DD-PBE0": 0.522, "r²SCAN": 0.486, "PBEsol": 0.461}, "spin_in_its_sphere_in_HSE06": {"s": 0.009, "p": 0.424}, "isotropic_a_MHz": {"HSE06": -47.7, "DD-PBE0": -65.3, "r²SCAN": -68.2, "PBEsol": -21.5}, "core's_part_of_a_in_HSE06_MHz": 74.6, "axial_b_MHz": {"HSE06": -90.4, "DD-PBE0": -94.3, "r²SCAN": -87.2, "PBEsol": -79.8}, "principal_values_in_HSE06_MHz": [-228, 44.8, 40.6], "axis_of_b_in_HSE06": "0.80 -0.17 0.57", "quadrupole_coupling_eQVzz/h_MHz": {"HSE06": -13.5, "DD-PBE0": -13.6, "r²SCAN": -13.7, "PBEsol": -13.3}, "η_in_HSE06": 0.94}, {"nucleus": "¹⁷O", "count": 1, "role": "the defect's own", "place_Å": "-0.12 -1.18 -0.46", "from_the_nearest_atom_with_the_most_spin_Å": 1.31, "neighbours": "1 O at 1.31 Å and 1 Si at 1.76 Å", "spin_on_each_atom": {"HSE06": 0.446, "DD-PBE0": 0.45, "r²SCAN": 0.435, "PBEsol": 0.419}, "spin_in_its_sphere_in_HSE06": {"s": 0.008, "p": 0.375}, "isotropic_a_MHz": {"HSE06": -45.5, "DD-PBE0": -61.2, "r²SCAN": -63.3, "PBEsol": -21.2}, "core's_part_of_a_in_HSE06_MHz": 66.5, "axial_b_MHz": {"HSE06": -81.6, "DD-PBE0": -83.6, "r²SCAN": -79.6, "PBEsol": -73.7}, "principal_values_in_HSE06_MHz": [-209, 37.9, 34.2], "axis_of_b_in_HSE06": "0.74 -0.12 0.67", "quadrupole_coupling_eQVzz/h_MHz": {"HSE06": -13.4, "DD-PBE0": -13.6, "r²SCAN": -13.5, "PBEsol": -13.0}, "η_in_HSE06": 0.77}, {"nucleus": "⁷³Ge", "count": 1, "role": "the defect's own", "place_Å": "-0.10 1.11 1.03", "from_the_nearest_atom_with_the_most_spin_Å": 1.93, "neighbours": "4 O at 1.69 to 1.93 Å", "spin_on_each_atom": {"HSE06": -0.002, "DD-PBE0": -0.003, "r²SCAN": -0.004, "PBEsol": -0.002}, "spin_in_its_sphere_in_HSE06": {"s": -0.001, "p": -0.003}, "isotropic_a_MHz": {"HSE06": 3.01, "DD-PBE0": 3.16, "r²SCAN": 4.02, "PBEsol": 3.13}, "axial_b_MHz": {"HSE06": -0.1, "DD-PBE0": -0.1, "r²SCAN": -0.14, "PBEsol": -0.1}, "principal_values_in_HSE06_MHz": [3.14, 3.08, 2.81], "axis_of_b_in_HSE06": "-0.32 -0.30 0.90", "quadrupole_coupling_eQVzz/h_MHz": {"HSE06": -91.6, "DD-PBE0": -98.1, "r²SCAN": -84.3, "PBEsol": -78.5}, "η_in_HSE06": 0.18}, {"nucleus": "¹⁷O", "count": 1, "place_Å": "1.54 1.07 1.46", "from_the_nearest_atom_with_the_most_spin_Å": 2.63, "neighbours": "1 Si at 1.64 Å and 1 Ge at 1.70 Å", "spin_on_each_atom": {"HSE06": 0.023, "DD-PBE0": 0.017, "r²SCAN": 0.034, "PBEsol": 0.043}, "spin_in_its_sphere_in_HSE06": {"s": 0.001, "p": 0.021}, "isotropic_a_MHz": {"HSE06": -7.2, "DD-PBE0": -7.23, "r²SCAN": -9.38, "PBEsol": -6.93}, "core's_part_of_a_in_HSE06_MHz": 3.48, "axial_b_MHz": {"HSE06": -4.66, "DD-PBE0": -3.71, "r²SCAN": -6.44, "PBEsol": -7.53}, "principal_values_in_HSE06_MHz": [-16.5, -2.66, -2.42], "axis_of_b_in_HSE06": "0.35 0.54 0.76", "quadrupole_coupling_eQVzz/h_MHz": {"HSE06": -7.23, "DD-PBE0": -7.35, "r²SCAN": -6.91, "PBEsol": -6.8}, "η_in_HSE06": 0.26}, {"nucleus": "¹⁷O", "count": 1, "place_Å": "1.99 -2.50 -0.06", "from_the_nearest_atom_with_the_most_spin_Å": 3.17, "neighbours": "2 Si at 1.59 to 1.63 Å", "spin_on_each_atom": {"HSE06": 0.021, "DD-PBE0": 0.015, "r²SCAN": 0.03, "PBEsol": 0.038}, "spin_in_its_sphere_in_HSE06": {"s": 0.001, "p": 0.019}, "isotropic_a_MHz": {"HSE06": -6.83, "DD-PBE0": -6.36, "r²SCAN": -8.98, "PBEsol": -7.1}, "core's_part_of_a_in_HSE06_MHz": 3.14, "axial_b_MHz": {"HSE06": -4.18, "DD-PBE0": -3.31, "r²SCAN": -5.68, "PBEsol": -6.55}, "principal_values_in_HSE06_MHz": [-15.2, -2.76, -2.53], "axis_of_b_in_HSE06": "0.89 -0.40 -0.23", "quadrupole_coupling_eQVzz/h_MHz": {"HSE06": -4.94, "DD-PBE0": -5.08, "r²SCAN": -4.62, "PBEsol": -4.54}, "η_in_HSE06": 0.25}, {"nucleus": "²⁹Si", "count": 1, "place_Å": "1.10 -2.11 -1.31", "from_the_nearest_atom_with_the_most_spin_Å": 2.47, "neighbours": "4 O at 1.57 to 1.76 Å", "spin_on_each_atom": {"HSE06": -0.002, "DD-PBE0": -0.003, "r²SCAN": -0.003, "PBEsol": -0.001}, "spin_in_its_sphere_in_HSE06": {"s": -0.001, "p": -0.002}, "isotropic_a_MHz": {"HSE06": 8.87, "DD-PBE0": 9.87, "r²SCAN": 11.2, "PBEsol": 8.55}, "axial_b_MHz": {"HSE06": -1.12, "DD-PBE0": -1.07, "r²SCAN": -0.94, "PBEsol": -1.05}, "principal_values_in_HSE06_MHz": [10.2, 9.74, 6.63], "axis_of_b_in_HSE06": "-0.48 0.64 0.60"}, {"nucleus": "²⁹Si", "count": 1, "place_Å": "-1.63 2.64 -1.19", "from_the_nearest_atom_with_the_most_spin_Å": 3.22, "neighbours": "4 O at 1.61 to 1.64 Å", "spin_on_each_atom": {"HSE06": 0.0, "DD-PBE0": 0.0, "r²SCAN": 0.0, "PBEsol": 0.0}, "isotropic_a_MHz": {"HSE06": -0.34, "DD-PBE0": -0.3, "r²SCAN": -0.41, "PBEsol": -0.36}, "axial_b_MHz": {"HSE06": -0.36, "DD-PBE0": -0.36, "r²SCAN": -0.37, "PBEsol": -0.37}, "principal_values_in_HSE06_MHz": [-1.07, 0.02, 0.01], "axis_of_b_in_HSE06": "-0.51 0.83 -0.22"}, {"nucleus": "²⁹Si", "count": 1, "place_Å": "2.43 -3.90 0.66", "from_the_nearest_atom_with_the_most_spin_Å": 4.71, "neighbours": "4 O at 1.60 to 1.63 Å", "spin_on_each_atom": {"HSE06": 0.001, "DD-PBE0": 0.0, "r²SCAN": 0.001, "PBEsol": 0.001}, "isotropic_a_MHz": {"HSE06": -0.42, "DD-PBE0": -0.18, "r²SCAN": -0.34, "PBEsol": -0.76}, "axial_b_MHz": {"HSE06": -0.29, "DD-PBE0": -0.26, "r²SCAN": -0.3, "PBEsol": -0.33}, "principal_values_in_HSE06_MHz": [-0.99, -0.21, -0.05], "axis_of_b_in_HSE06": "-0.26 0.85 -0.45"}], "agreement_between_methods": {"about": "Each is against HSE06. The overlap is 1 − Σ|s − s′|/Σ(|s| + |s′|) over all atoms, and is 1 where their spins are the same. The counts and the mean are over the shells above that have a principal value of 5 MHz or more in HSE06, and the mean is of the changes' sizes, in the principal value whose axis lies nearest to that of HSE06's largest.", "DD-PBE0": {"overlap_of_the_atoms'_spins": 0.98, "shells_with_the_same_sign_of_a": "5 of 5", "same_strongest_shell": true, "mean_change_in_the_largest_principal_value_percent": 11}, "r²SCAN": {"overlap_of_the_atoms'_spins": 0.97, "shells_with_the_same_sign_of_a": "5 of 5", "same_strongest_shell": true, "mean_change_in_the_largest_principal_value_percent": 21}, "PBEsol": {"overlap_of_the_atoms'_spins": 0.93, "shells_with_the_same_sign_of_a": "5 of 5", "same_strongest_shell": true, "mean_change_in_the_largest_principal_value_percent": 22}}, "host_crystal": {"space_group": "P3_221", "primitive_cell_Å": ["4.9192 0.0000 0.0000", "-2.4596 4.2602 0.0000", "0.0000 0.0000 5.4160"], "supercell_matrix": [[-2, 1, 0], [-2, -3, 0], [2, 1, 2]], "nearest_image_Å": 13}, "run_times": ["a rough start in PBEsol or PBEsol+U, an HSE06 relaxation, and the couplings in HSE06 and then in the three other methods, in VASP (145 atoms): 7,223 s on 16 vCPUs (AMD EPYC)."]}